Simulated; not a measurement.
{"material": "amorphous B₀.₈Si₀.₂O₁.₆ on Si₃Ge", "family": "amorphous insulators on silicon, germanium and other cubic channels", "design": {"channel": "Si3Ge", "host": "B", "guest": "Si", "share": 0.2, "nitrogen": 0}, "what": "one periodic stack of amorphous B₀.₈Si₀.₂O₁.₆ and Si₃Ge(001), with two interfaces", "formula": "B44Ge24O104Si75", "method": "A stack is periodic, with two abrupt interfaces on Si₃Ge(001), and has no native oxide, interlayer, hydrogen or fixed charge. The insulator has just enough extra anions to take the electrons of the faces' cut bonds. The channel is an unstrained, ordered cell of eight atoms, and not a random alloy. The insulator was melted and quenched between the faces by the learned potential PET-MAD, with every mass set to 25 u, under restraints that keep the channel whole, its back bonds free of anions, the anions apart and the film unpolarised. Then r²SCAN relaxed it for up to about eight steps at one k-point, with the channel's inner planes held, and lined up the two sides by the potentials at their atoms. The insulator's edges are medians over 6 cells of the glass alone, which PET-MAD quenched and r²SCAN relaxed. They are from PBE0 with 1/ε∞ of exact exchange, in one snapshot of PET-MAD's zero-point and 300 K vibrations. The channel's edges are HSE06's at r²SCAN's lattice, with the valence edge raised as spin–orbit coupling raises r²SCAN's. The code is our DFT code, but for the channel's lattice and spin–orbit shift and the glass's ε∞, which are VASP's.", "check_against_measurements": {"summary": "This method failed its check, against internal photoemission from one group on 12 channels and photoemission from seven groups on silicon. Between channels, a change in the insulator's conduction edge over the channel's valence edge was 0.68 eV off (root mean square), where 0.5 was allowed and predicting no change gives 0.70. A change of insulator was 0.69 eV off for electrons, against 0.64, and 0.87 for holes, against 0.92. Without silica, both were about twice as far off as predicting no change. Against internal photoemission, the conduction edges of insulators other than silica lay 0.5 eV too low on silicon, on average, and 0.5 eV too high on germanium. Barriers for holes were 0.7 eV too high on average, and Al₂O₃'s and HfO₂'s on silicon 0.9 to 2.3 eV too high. Nine of the alloy channels weren't compared, SiGe among them. The channel's gap, which the barrier for electrons subtracts, is unchecked, as are the density, the permittivity and the bonds.", "properties": {}}, "caveats": ["The potential feels no long-range field, and it sets where the ions near the interface end up, and so the interface's dipole. Melting eight pairs again in r²SCAN moved their mean barriers by up to 0.7 eV, and the standard errors leave that out.", "A stack has a gap if r²SCAN gives it over 0.3 eV at its one k-point. The others are averaged in, and the mean is unsound if they are the majority.", "By our own rule, a cell is partly crystallised if its cations' strongest Bragg peak is over half a perfect crystal's. Glassy ones have 0.15 to 0.4 of it, and some lie between.", "The hybrid's gaps of these glasses can miss those of real films by about 2 eV either way. Silica's is 9.9 eV against a measured 8.9 (Afanas'ev and Stesmans, 2000)."], "this_stack": {"electron_barrier_ev": 4.001, "hole_barrier_ev": 5.467, "r2scan_gap_at_one_k_point_ev": 0.637}, "mean_of_all_stacks": {"electron_barrier_ev": 4.033, "hole_barrier_ev": 5.435, "percent_with_a_gap": 80.0}, "partly_crystallised": false, "strongest_bragg_peak_of_the_cations": 0.131, "mean_atom_of_the_channel_faces": {"bonds_to_insulator_anions": 1.938, "bonds_to_insulator_cations": 0.0, "bonds_along_the_face": 0.0, "share_with_under_four_bonds": 0.062}, "largest_force_left_ev_angstrom": 0.071, "quench_ps": 13.8, "structure_from_learned_potential": {"lattice_angstrom": [[10.99, 0.0, 0.0], [0.0, 10.99, 0.0], [0.0, 0.0, 33.95]], "sites_fractional": [["Si", 0.9899, 0.0223, 0.41], ["Si", 0.2772, 0.2626, 0.4185], ["Si", 0.9656, 0.4657, 0.4052], ["Si", 0.2839, 0.7665, 0.4076], ["Si", 0.4852, 0.9693, 0.4], ["Si", 0.7586, 0.2643, 0.3981], ["Si", 0.5377, 0.5359, 0.4055], ["Si", 0.7543, 0.7296, 0.3994], ["Ge", 0.1305, 0.3639, 0.3724], ["Si", 0.3741, 0.1275, 0.3692], ["Ge", 0.1147, 0.8683, 0.3727], ["Si", 0.3837, 0.6291, 0.3652], ["Ge", 0.6155, 0.3778, 0.3633], ["Si", 0.8794, 0.1299, 0.3617], ["Ge", 0.6306, 0.8665, 0.3617], ["Si", 0.8868, 0.6159, 0.3612], ["Si", 0.0071, 0.2533, 0.3241], ["Ge", 0.2431, 0.0, 0.3279], ["Si", 0.0047, 0.7506, 0.3245], ["Ge", 0.2501, 0.4986, 0.3274], ["Si", 0.4936, 0.2464, 0.3247], ["Ge", 0.7526, 0.002, 0.323], ["Si", 0.5004, 0.747, 0.3219], ["Ge", 0.7492, 0.4994, 0.3223], ["Si", 0.1236, 0.1264, 0.2833], ["Si", 0.3764, 0.3736, 0.2833], ["Si", 0.1236, 0.6264, 0.2833], ["Si", 0.3764, 0.8736, 0.2833], ["Si", 0.6236, 0.1264, 0.2833], ["Si", 0.8764, 0.3736, 0.2833], ["Si", 0.6236, 0.6264, 0.2833], ["Si", 0.8764, 0.8736, 0.2833], ["Si", 0.9986, 0.0014, 0.2437], ["Si", 0.2514, 0.2486, 0.2437], ["Si", 0.9986, 0.5014, 0.2437], ["Si", 0.2514, 0.7486, 0.2437], ["Si", 0.4986, 0.0014, 0.2437], ["Si", 0.7514, 0.2486, 0.2437], ["Si", 0.4986, 0.5014, 0.2437], ["Si", 0.7514, 0.7486, 0.2437], ["Ge", 0.1236, 0.3736, 0.2032], ["Si", 0.3764, 0.1264, 0.2032], ["Ge", 0.1236, 0.8736, 0.2032], ["Si", 0.3764, 0.6264, 0.2032], ["Ge", 0.6236, 0.3736, 0.2032], ["Si", 0.8764, 0.1264, 0.2032], ["Ge", 0.6236, 0.8736, 0.2032], ["Si", 0.8764, 0.6264, 0.2032], ["Si", 0.9986, 0.2486, 0.1619], ["Ge", 0.2514, 0.0014, 0.1619], ["Si", 0.9986, 0.7486, 0.1619], ["Ge", 0.2514, 0.5014, 0.1619], ["Si", 0.4986, 0.2486, 0.1619], ["Ge", 0.7514, 0.0014, 0.1619], ["Si", 0.4986, 0.7486, 0.1619], ["Ge", 0.7514, 0.5014, 0.1619], ["Si", 0.1236, 0.1264, 0.1214], ["Si", 0.3764, 0.3736, 0.1214], ["Si", 0.1236, 0.6264, 0.1214], ["Si", 0.3764, 0.8736, 0.1214], ["Si", 0.6236, 0.1264, 0.1214], ["Si", 0.8764, 0.3736, 0.1214], ["Si", 0.6236, 0.6264, 0.1214], ["Si", 0.8764, 0.8736, 0.1214], ["Si", 0.0002, 0.9973, 0.0813], ["Si", 0.2489, 0.2494, 0.0825], ["Si", 0.9976, 0.5016, 0.0817], ["Si", 0.2513, 0.7495, 0.0817], ["Si", 0.5005, 0.0002, 0.0799], ["Si", 0.7547, 0.2445, 0.0802], ["Si", 0.5032, 0.498, 0.0849], ["Si", 0.7461, 0.7579, 0.0832], ["Ge", 0.1138, 0.3643, 0.042], ["Si", 0.3739, 0.129, 0.0417], ["Ge", 0.1178, 0.8635, 0.04], ["Si", 0.3882, 0.6273, 0.0465], ["Ge", 0.6193, 0.3704, 0.0435], ["Si", 0.8779, 0.1164, 0.0396], ["Ge", 0.6285, 0.8776, 0.038], ["Si", 0.8756, 0.6387, 0.0459], ["Si", 0.0164, 0.2204, 0.998], ["Ge", 0.2301, 0.0141, 0.0021], ["Si", 0.9775, 0.7546, 0.997], ["Ge", 0.2701, 0.4846, 0.0109], ["Si", 0.4719, 0.276, 0.0024], ["Ge", 0.7708, 0.9841, 0.9895], ["Si", 0.5187, 0.7267, 0.0011], ["Ge", 0.7326, 0.5253, 0.0095], ["O", 0.1121, 0.0856, 0.4284], ["O", 0.9475, 0.7694, 0.8226], ["Si", 0.8858, 0.0766, 0.8765], ["B", 0.6745, 0.2189, 0.8769], ["O", 0.5562, 0.683, 0.8598], ["O", 0.3666, 0.5312, 0.8061], ["O", 0.7972, 0.5566, 0.6655], ["O", 0.6622, 0.0645, 0.6012], ["B", 0.1265, 0.6787, 0.5883], ["O", 0.2552, 0.1358, 0.8721], ["O", 0.8615, 0.4585, 0.7329], ["O", 0.9509, 0.1717, 0.694], ["O", 0.7363, 0.7589, 0.6769], ["O", 0.2865, 0.2169, 0.6077], ["B", 0.2974, 0.5696, 0.8373], ["O", 0.8914, 0.2222, 0.4827], ["B", 0.3378, 0.836, 0.9468], ["B", 0.7122, 0.6372, 0.6801], ["O", 0.6878, 0.797, 0.9029], ["B", 0.1212, 0.5965, 0.949], ["O", 0.6102, 0.2847, 0.9037], ["O", 0.119, 0.5359, 0.9145], ["B", 0.7196, 0.8291, 0.5737], ["B", 0.2934, 0.6601, 0.4841], ["B", 0.9315, 0.8027, 0.6102], ["O", 0.8012, 0.3165, 0.6737], ["O", 0.1239, 0.1263, 0.9844], ["O", 0.472, 0.3604, 0.5095], ["B", 0.8634, 0.7486, 0.4772], ["O", 0.8773, 0.6365, 0.4933], ["O", 0.2608, 0.4939, 0.6328], ["O", 0.5768, 0.0173, 0.4341], ["O", 0.3717, 0.1837, 0.6732], ["O", 0.6939, 0.5835, 0.9029], ["B", 0.8516, 0.4095, 0.816], ["B", 0.5859, 0.0527, 0.7454], ["O", 0.7358, 0.3071, 0.9621], ["B", 0.2827, 0.2213, 0.6482], ["O", 0.6152, 0.8115, 0.5933], ["O", 0.8318, 0.9482, 0.8929], ["B", 0.6774, 0.1115, 0.6378], ["O", 0.5316, 0.6674, 0.7897], ["B", 0.9778, 0.7171, 0.8583], ["O", 0.2791, 0.6912, 0.8428], ["O", 0.078, 0.7625, 0.8773], ["O", 0.3828, 0.8751, 0.4179], ["O", 0.4195, 0.5512, 0.6738], ["O", 0.65, 0.6305, 0.4081], ["O", 0.2177, 0.5837, 0.974], ["Si", 0.1234, 0.2011, 0.8728], ["O", 0.619, 0.6269, 0.9869], ["B", 0.1613, 0.4812, 0.6093], ["O", 0.6122, 0.5992, 0.7006], ["O", 0.3189, 0.5386, 0.4931], ["O", 0.6188, 0.1825, 0.8428], ["Si", 0.5702, 0.2529, 0.5185], ["O", 0.2317, 0.6749, 0.5702], ["O", 0.2394, 0.2078, 0.4626], ["O", 0.3734, 0.3774, 0.9884], ["O", 0.7125, 0.8788, 0.5368], ["Si", 0.8355, 0.7561, 0.792], ["Si", 0.2211, 0.7908, 0.8725], ["O", 0.5646, 0.0349, 0.7846], ["O", 0.2333, 0.8861, 0.5584], ["Si", 0.127, 0.366, 0.6934], ["B", 0.8084, 0.9223, 0.5157], ["Si", 0.4146, 0.4432, 0.4747], ["O", 0.4206, 0.7743, 0.5682], ["O", 0.9133, 0.5039, 0.7981], ["B", 0.9132, 0.5244, 0.4806], ["B", 0.6038, 0.1253, 0.4513], ["O", 0.71, 0.2992, 0.5158], ["O", 0.863, 0.9028, 0.7071], ["O", 0.8131, 0.0452, 0.5109], ["B", 0.8476, 0.2003, 0.6739], ["O", 0.1089, 0.0697, 0.4989], ["B", 0.5057, 0.8556, 0.5764], ["B", 0.8841, 0.5424, 0.7611], ["O", 0.1569, 0.1993, 0.5522], ["O", 0.7229, 0.7064, 0.8182], ["O", 0.8685, 0.6648, 0.7552], ["Si", 0.5641, 0.0502, 0.8317], ["B", 0.1524, 0.1205, 0.4652], ["B", 0.3047, 0.5056, 0.6702], ["O", 0.0783, 0.2245, 0.8276], ["O", 0.0186, 0.1152, 0.8936], ["O", 0.9528, 0.2886, 0.9627], ["O", 0.3649, 0.37, 0.4353], ["O", 0.7943, 0.8844, 0.7731], ["O", 0.8933, 0.846, 0.5002], ["B", 0.1687, 0.4496, 0.89], ["O", 0.0832, 0.2961, 0.7332], ["B", 0.852, 0.3725, 0.9535], ["B", 0.7822, 0.9336, 0.7366], ["O", 0.9352, 0.814, 0.6492], ["B", 0.8696, 0.0996, 0.4798], ["O", 0.4356, 0.7834, 0.9661], ["O", 0.9121, 0.6257, 0.8749], ["B", 0.7204, 0.8999, 0.8827], ["Si", 0.9564, 0.181, 0.8047], ["B", 0.823, 0.3141, 0.4996], ["B", 0.3085, 0.0316, 0.8586], ["B", 0.6447, 0.6886, 0.8889], ["O", 0.445, 0.5411, 0.7421], ["B", 0.843, 0.8243, 0.6774], ["O", 0.8548, 0.3681, 0.4136], ["O", 0.8541, 0.4758, 0.9809], ["O", 0.2922, 0.7782, 0.9146], ["O", 0.8175, 0.7716, 0.4405], ["O", 0.9924, 0.5191, 0.4491], ["B", 0.4936, 0.5657, 0.706], ["Si", 0.8671, 0.4432, 0.6854], ["B", 0.6004, 0.6863, 0.8222], ["O", 0.648, 0.9489, 0.8541], ["B", 0.4857, 0.1459, 0.6844], ["O", 0.5465, 0.1498, 0.4853], ["B", 0.5631, 0.0761, 0.5766], ["O", 0.4279, 0.0314, 0.8482], ["Si", 0.8162, 0.5184, 0.886], ["O", 0.4978, 0.1075, 0.7228], ["O", 0.8352, 0.7984, 0.5868], ["O", 0.254, 0.6842, 0.4457], ["B", 0.1964, 0.2652, 0.5841], ["O", 0.7869, 0.179, 0.8883], ["O", 0.8855, 0.8614, 0.9853], ["O", 0.5798, 0.1528, 0.6587], ["O", 0.8612, 0.2932, 0.8032], ["O", 0.6871, 0.2045, 0.4358], ["O", 0.1427, 0.3775, 0.5882], ["O", 0.0788, 0.5786, 0.6055], ["O", 0.5227, 0.5175, 0.4529], ["O", 0.897, 0.0692, 0.829], ["O", 0.4903, 0.9792, 0.5692], ["O", 0.8722, 0.4276, 0.501], ["O", 0.8954, 0.0315, 0.447], ["O", 0.2891, 0.9448, 0.9588], ["B", 0.1134, 0.0928, 0.539], ["O", 0.8676, 0.4171, 0.9147], ["O", 0.5417, 0.2194, 0.9651], ["O", 0.7935, 0.1128, 0.652], ["B", 0.6353, 0.2736, 0.943], ["O", 0.0106, 0.4359, 0.6738], ["O", 0.6915, 0.0143, 0.7277], ["B", 0.4461, 0.5818, 0.7799], ["O", 0.2415, 0.9269, 0.8562], ["O", 0.1367, 0.3305, 0.8953], ["B", 0.1199, 0.8998, 0.5693], ["O", 0.0592, 0.0062, 0.564], ["O", 0.0555, 0.7956, 0.5899], ["O", 0.7791, 0.4389, 0.8468], ["O", 0.2357, 0.4636, 0.7013], ["B", 0.0042, 0.2, 0.7291], ["O", 0.9773, 0.1301, 0.7608], ["O", 0.0312, 0.6786, 0.9598], ["O", 0.3026, 0.7524, 0.5089], ["O", 0.2453, 0.4797, 0.8598], ["O", 0.1757, 0.2627, 0.6637], ["B", 0.3016, 0.772, 0.5513], ["O", 0.5417, 0.1884, 0.5599]]}, "structure_after_r2scan": {"lattice_angstrom": [[10.99, 0.0, 0.0], [0.0, 10.99, 0.0], [0.0, 0.0, 33.95]], "sites_fractional": [["Si", 0.989, 0.0268, 0.4072], ["Si", 0.2741, 0.2649, 0.4157], ["Si", 0.963, 0.4656, 0.4035], ["Si", 0.2783, 0.7699, 0.4037], ["Si", 0.4822, 0.9683, 0.3998], ["Si", 0.7561, 0.2649, 0.3958], ["Si", 0.5329, 0.5411, 0.404], ["Si", 0.7525, 0.7289, 0.3989], ["Ge", 0.1288, 0.3661, 0.3715], ["Si", 0.3744, 0.1282, 0.3691], ["Ge", 0.1085, 0.8698, 0.3715], ["Si", 0.3827, 0.6334, 0.3634], ["Ge", 0.61, 0.3797, 0.3634], ["Si", 0.8775, 0.1321, 0.3598], ["Ge", 0.6295, 0.8676, 0.362], ["Si", 0.8853, 0.6176, 0.3609], ["Si", 0.0071, 0.2543, 0.3231], ["Ge", 0.243, 0.0011, 0.3274], ["Si", 0.0028, 0.7494, 0.3234], ["Ge", 0.2508, 0.4997, 0.3264], ["Si", 0.4929, 0.2462, 0.324], ["Ge", 0.7516, 0.0011, 0.3223], ["Si", 0.5022, 0.7487, 0.321], ["Ge", 0.7478, 0.4992, 0.3222], ["Si", 0.1236, 0.1264, 0.2833], ["Si", 0.3764, 0.3736, 0.2833], ["Si", 0.1236, 0.6264, 0.2833], ["Si", 0.3764, 0.8736, 0.2833], ["Si", 0.6236, 0.1264, 0.2833], ["Si", 0.8764, 0.3736, 0.2833], ["Si", 0.6236, 0.6264, 0.2833], ["Si", 0.8764, 0.8736, 0.2833], ["Si", 0.9986, 0.0014, 0.2437], ["Si", 0.2514, 0.2486, 0.2437], ["Si", 0.9986, 0.5014, 0.2437], ["Si", 0.2514, 0.7486, 0.2437], ["Si", 0.4986, 0.0014, 0.2437], ["Si", 0.7514, 0.2486, 0.2437], ["Si", 0.4986, 0.5014, 0.2437], ["Si", 0.7514, 0.7486, 0.2437], ["Ge", 0.1236, 0.3736, 0.2032], ["Si", 0.3764, 0.1264, 0.2032], ["Ge", 0.1236, 0.8736, 0.2032], ["Si", 0.3764, 0.6264, 0.2032], ["Ge", 0.6236, 0.3736, 0.2032], ["Si", 0.8764, 0.1264, 0.2032], ["Ge", 0.6236, 0.8736, 0.2032], ["Si", 0.8764, 0.6264, 0.2032], ["Si", 0.9986, 0.2486, 0.1619], ["Ge", 0.2514, 0.0014, 0.1619], ["Si", 0.9986, 0.7486, 0.1619], ["Ge", 0.2514, 0.5014, 0.1619], ["Si", 0.4986, 0.2486, 0.1619], ["Ge", 0.7514, 0.0014, 0.1619], ["Si", 0.4986, 0.7486, 0.1619], ["Ge", 0.7514, 0.5014, 0.1619], ["Si", 0.1236, 0.1264, 0.1214], ["Si", 0.3764, 0.3736, 0.1214], ["Si", 0.1236, 0.6264, 0.1214], ["Si", 0.3764, 0.8736, 0.1214], ["Si", 0.6236, 0.1264, 0.1214], ["Si", 0.8764, 0.3736, 0.1214], ["Si", 0.6236, 0.6264, 0.1214], ["Si", 0.8764, 0.8736, 0.1214], ["Si", 0.0022, 0.9952, 0.0812], ["Si", 0.2482, 0.2499, 0.0819], ["Si", 0.9974, 0.501, 0.0814], ["Si", 0.251, 0.7497, 0.0814], ["Si", 0.497, 0.0036, 0.0804], ["Si", 0.7508, 0.2483, 0.0805], ["Si", 0.5036, 0.4975, 0.0842], ["Si", 0.7489, 0.7549, 0.083], ["Ge", 0.1138, 0.366, 0.0404], ["Si", 0.3735, 0.1309, 0.0403], ["Ge", 0.1206, 0.8642, 0.0382], ["Si", 0.384, 0.6241, 0.0457], ["Ge", 0.6183, 0.3716, 0.0413], ["Si", 0.8862, 0.13, 0.0407], ["Ge", 0.6108, 0.866, 0.039], ["Si", 0.8742, 0.6347, 0.0444], ["Si", 0.02, 0.226, 0.9951], ["Ge", 0.2302, 0.0182, 0.0011], ["Si", 0.9784, 0.7527, 0.9976], ["Ge", 0.2703, 0.483, 0.009], ["Si", 0.4708, 0.2763, 0.0006], ["Ge", 0.7874, 0.9617, 0.0113], ["Si", 0.5094, 0.7162, 0.9985], ["Ge", 0.731, 0.5263, 0.007], ["O", 0.1138, 0.0848, 0.4257], ["O", 0.9389, 0.7763, 0.8187], ["Si", 0.8803, 0.084, 0.8714], ["B", 0.6663, 0.2224, 0.873], ["O", 0.5516, 0.6861, 0.8553], ["O", 0.3541, 0.5473, 0.8014], ["O", 0.7727, 0.5724, 0.6604], ["O", 0.6318, 0.0645, 0.5997], ["B", 0.0988, 0.6832, 0.5809], ["O", 0.2496, 0.1473, 0.866], ["O", 0.8342, 0.4723, 0.7275], ["O", 0.9238, 0.1872, 0.6904], ["O", 0.7163, 0.7763, 0.6706], ["O", 0.2704, 0.2277, 0.6058], ["B", 0.2882, 0.5818, 0.8339], ["O", 0.8837, 0.2314, 0.4812], ["B", 0.3318, 0.8364, 0.9458], ["B", 0.6888, 0.6554, 0.6742], ["O", 0.687, 0.7998, 0.8973], ["B", 0.1194, 0.5995, 0.9475], ["O", 0.6018, 0.284, 0.9007], ["O", 0.1163, 0.5434, 0.912], ["B", 0.6959, 0.8314, 0.5673], ["B", 0.2751, 0.6619, 0.4791], ["B", 0.907, 0.8082, 0.6034], ["O", 0.7782, 0.3331, 0.6676], ["O", 0.1227, 0.1272, 0.9815], ["O", 0.4588, 0.3705, 0.5076], ["B", 0.8637, 0.7539, 0.477], ["O", 0.894, 0.6453, 0.493], ["O", 0.2349, 0.5106, 0.6275], ["O", 0.5734, 0.0147, 0.4345], ["O", 0.3482, 0.195, 0.6724], ["O", 0.691, 0.5859, 0.8977], ["B", 0.8433, 0.4146, 0.8106], ["B", 0.5706, 0.057, 0.7416], ["O", 0.7351, 0.3037, 0.9575], ["B", 0.2633, 0.2346, 0.6461], ["O", 0.5902, 0.8113, 0.5857], ["O", 0.8259, 0.9555, 0.8874], ["B", 0.6508, 0.122, 0.6345], ["O", 0.5231, 0.6788, 0.7849], ["B", 0.9706, 0.7217, 0.8541], ["O", 0.2734, 0.703, 0.8409], ["O", 0.0688, 0.7686, 0.8737], ["O", 0.3768, 0.8761, 0.4169], ["O", 0.3919, 0.576, 0.6679], ["O", 0.6515, 0.6271, 0.4083], ["O", 0.2156, 0.5818, 0.972], ["Si", 0.1172, 0.2112, 0.8678], ["O", 0.6153, 0.6253, 0.9833], ["B", 0.1381, 0.4902, 0.6035], ["O", 0.5858, 0.6208, 0.6934], ["O", 0.3015, 0.5425, 0.4897], ["O", 0.6096, 0.1872, 0.8388], ["Si", 0.5557, 0.2608, 0.5143], ["O", 0.2038, 0.6789, 0.563], ["O", 0.2332, 0.2137, 0.4602], ["O", 0.3726, 0.3772, 0.9856], ["O", 0.6937, 0.889, 0.5317], ["Si", 0.8279, 0.7666, 0.7876], ["Si", 0.2123, 0.7977, 0.8716], ["O", 0.553, 0.0406, 0.7808], ["O", 0.2079, 0.8908, 0.5523], ["Si", 0.1035, 0.3849, 0.6887], ["B", 0.792, 0.9316, 0.5115], ["Si", 0.4018, 0.4506, 0.4721], ["O", 0.3939, 0.7779, 0.5624], ["O", 0.8975, 0.5127, 0.7922], ["B", 0.9125, 0.5294, 0.4792], ["B", 0.5975, 0.1278, 0.4486], ["O", 0.6967, 0.3035, 0.512], ["O", 0.8486, 0.913, 0.7017], ["O", 0.794, 0.0536, 0.5052], ["B", 0.8229, 0.2168, 0.6692], ["O", 0.1006, 0.0745, 0.4959], ["B", 0.4808, 0.8581, 0.5699], ["B", 0.8654, 0.5534, 0.756], ["O", 0.1437, 0.2021, 0.5501], ["O", 0.7145, 0.7157, 0.8128], ["O", 0.8579, 0.6765, 0.7502], ["Si", 0.5551, 0.0548, 0.8281], ["B", 0.1484, 0.1245, 0.4625], ["B", 0.2789, 0.5262, 0.6647], ["O", 0.0708, 0.2354, 0.8226], ["O", 0.0132, 0.1235, 0.8881], ["O", 0.9519, 0.2906, 0.9599], ["O", 0.3589, 0.3754, 0.4324], ["O", 0.7887, 0.8957, 0.7685], ["O", 0.8823, 0.8556, 0.4996], ["B", 0.1627, 0.4588, 0.8865], ["O", 0.0585, 0.3149, 0.7281], ["B", 0.8489, 0.3731, 0.9499], ["B", 0.7701, 0.9423, 0.732], ["O", 0.9141, 0.8299, 0.642], ["B", 0.8606, 0.1092, 0.4764], ["O", 0.4298, 0.7791, 0.9639], ["O", 0.9085, 0.6255, 0.8693], ["B", 0.7155, 0.9046, 0.8775], ["Si", 0.9506, 0.1888, 0.7996], ["B", 0.8105, 0.3221, 0.4968], ["B", 0.3011, 0.0387, 0.8559], ["B", 0.6422, 0.6913, 0.8839], ["O", 0.418, 0.5722, 0.7362], ["B", 0.8245, 0.8388, 0.6711], ["O", 0.8521, 0.3684, 0.4114], ["O", 0.8481, 0.4773, 0.9763], ["O", 0.2801, 0.7802, 0.914], ["O", 0.8135, 0.7712, 0.4405], ["O", 0.9903, 0.5157, 0.4479], ["B", 0.4671, 0.5914, 0.7], ["Si", 0.8428, 0.4595, 0.6803], ["B", 0.5927, 0.6943, 0.8176], ["O", 0.6403, 0.953, 0.8495], ["B", 0.4634, 0.1552, 0.6818], ["O", 0.5287, 0.1667, 0.4787], ["B", 0.541, 0.0778, 0.572], ["O", 0.4197, 0.0331, 0.8446], ["Si", 0.8134, 0.5188, 0.8819], ["O", 0.4799, 0.1098, 0.7193], ["O", 0.8089, 0.795, 0.5814], ["O", 0.2422, 0.6816, 0.4401], ["B", 0.1806, 0.2721, 0.5811], ["O", 0.7813, 0.186, 0.8826], ["O", 0.8824, 0.8616, 0.9843], ["O", 0.5543, 0.167, 0.6551], ["O", 0.8552, 0.3002, 0.7961], ["O", 0.6875, 0.1996, 0.4331], ["O", 0.125, 0.3841, 0.5833], ["O", 0.0514, 0.5836, 0.5984], ["O", 0.5094, 0.528, 0.4514], ["O", 0.8924, 0.0767, 0.8238], ["O", 0.4684, 0.982, 0.5627], ["O", 0.8539, 0.4386, 0.4983], ["O", 0.8956, 0.0409, 0.4446], ["O", 0.2898, 0.9472, 0.9578], ["B", 0.0985, 0.0981, 0.5357], ["O", 0.865, 0.4178, 0.9106], ["O", 0.5398, 0.2189, 0.9629], ["O", 0.7682, 0.1291, 0.6473], ["B", 0.6314, 0.2729, 0.94], ["O", 0.9867, 0.4529, 0.6687], ["O", 0.6754, 0.019, 0.7231], ["B", 0.4307, 0.601, 0.7752], ["O", 0.2322, 0.9354, 0.8569], ["O", 0.1305, 0.3392, 0.8908], ["B", 0.095, 0.9049, 0.5636], ["O", 0.0369, 0.0132, 0.5598], ["O", 0.0292, 0.8, 0.5827], ["O", 0.7757, 0.4385, 0.8428], ["O", 0.211, 0.4841, 0.696], ["B", 0.9847, 0.2145, 0.7243], ["O", 0.9724, 0.1382, 0.7555], ["O", 0.03, 0.6825, 0.9588], ["O", 0.2784, 0.7581, 0.5028], ["O", 0.2358, 0.4903, 0.8554], ["O", 0.1559, 0.2806, 0.6601], ["B", 0.2758, 0.7765, 0.5448], ["O", 0.528, 0.1899, 0.5547]]}, "definitions": "The barrier for holes is the channel's valence edge less the insulator's, and that for electrons is the insulator's conduction edge less the channel's. By our own rule, the glass's valence edge passes over one filled level for every 20 anions, which in oxides usually puts it 0.2 to 0.7 eV under the highest, and with nitrogen can put it further. Its conduction edge passes over up to as many empty levels that are spread over fewer than ten atoms.", "run_times": ["r²SCAN and HSE06 on the channel's crystal in our DFT code (8 atoms): 120 s on 16 vCPUs (Intel Xeon).", "melt, quench and vibrations of the glass with PET-MAD, 6 runs (130 atoms): 3,027 to 3,882 s each on 4 vCPUs (AMD EPYC).", "r²SCAN relaxation of the glass in our DFT code, 6 runs (130 atoms): 197 to 810 s each on 16 vCPUs (AMD EPYC, Intel Xeon).", "levels of the glass in our DFT code, once with HSE06 and twice with dielectric-dependent PBE0, 6 runs (130 atoms): 247 to 446 s each on 16 vCPUs (AMD EPYC).", "melt and quench of the insulator on the channel with PET-MAD, 10 runs (247 atoms): 653 to 1,836 s each on 16 vCPUs (AMD EPYC, Intel Xeon).", "r²SCAN relaxation of the stack in our DFT code, 10 runs (247 atoms): 145 to 438 s each on 16 vCPUs (AMD EPYC, Intel Xeon)."]}